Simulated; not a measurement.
{"formula": "Tl5At2Cl3", "space_group": "C2/m", "property": "electric field gradients and quadrupole couplings", "method": {"name": "r²SCAN+rVV10", "program": "dft", "known_error": "In our tests on 74 crystals, 83 quadrupole couplings of various elements lay typically 10% from the measured ones, and within 25% four times in five, though small ones can be far off."}, "notes": ["The gradients are for atoms at rest. Vzz is the tensor's principal value of largest size. A coupling is the size of eQVzz/h, for the isotope's tabulated quadrupole moment Q (Stone, IAEA, INDC(NDS)-0833, 2021). A site's number counts its element's sites in the structure's order.", "Spin–orbit coupling is left out, which can move the gradients at and beside Tl and At. In our tests it moved some heavy elements' by next to nothing, and Bi's in Bi₂Se₃ by over half.", "The remaining notes are on the crystal's structure and ground state.", "Nearly all the compounds of At from which the hull is built are copies of like elements' compounds, so a missing competing phase is likelier than usual.", "Spin–orbit coupling, left out unless a result names it, is strong in At. In our r²SCAN tests it raised four astatides' formation energies by 0.2 eV per At atom, lowered KAtF₄'s by as much, and narrowed the astatides' gaps by up to 0.9 eV.", "Without spin–orbit coupling, the gap in r²SCAN+rVV10 of a halide of Tl or Pb is typically about 10% too narrow.", "With spin–orbit coupling a gap in r²SCAN+rVV10 is usually too narrow, so it needn't be nearer the real one than the gap without."], "caution": "Some of these results are doubtful; see the notes after them.", "values": {"sites": {"Tl1": {"Vzz_1e21_V_per_m2": -3.7, "asymmetry": 0.78}, "Tl2": {"Vzz_1e21_V_per_m2": 1.74, "asymmetry": 0.86}, "Tl3": {"Vzz_1e21_V_per_m2": 2.84, "asymmetry": 0.5}, "At": {"Vzz_1e21_V_per_m2": 4.61, "asymmetry": 0.52}, "Cl1": {"Vzz_1e21_V_per_m2": 0.92, "asymmetry": 0.89, "Vzz_axis": "along b", "isotope": "35Cl", "quadrupole_coupling_size_MHz": 1.83, "highest_NQR_line_MHz": 1.03}, "Cl2": {"Vzz_1e21_V_per_m2": -1.07, "asymmetry": 0.77, "Vzz_axis": "along b", "isotope": "35Cl", "quadrupole_coupling_size_MHz": 2.12, "highest_NQR_line_MHz": 1.16}}}, "structure": {"cell": {"a": 16.615, "b": 4.758, "c": 11.45, "beta": 125.26}, "sites": [["Tl", "2a", 0, 0, 0], ["Tl", "4i", 0.0864, 0, 0.4214], ["Tl", "4i", 0.2947, 0, 0.195], ["At", "4i", 0.3431, 0, 0.7344], ["Cl", "2d", 0, 0.5, 0.5], ["Cl", "4i", 0.1192, 0, 0.8662]], "relaxed_in": "r²SCAN+rVV10", "starting_structure": "a guess, made by putting other elements into another crystal's structure, with its cell estimated from like compounds, by learned potentials and a fit to DFT's volumes"}, "ground_state": {"method": "r²SCAN+rVV10", "program": "dft", "energy_above_hull_meV_per_atom": 39, "magnetic_order": "none"}, "notes_on_the_results": {"notes": ["By Löwdin's projections, Cl1's p orbital along the axis of Vzz holds 1.80 electrons, and the two across it 1.82 each on average; Cl2's p orbital along the axis of Vzz holds 1.83 electrons, and the two across it 1.80 each on average. These counts move charge from anions to cations, so they compare only between sites with like neighbours, and to about 0.03 electron. In our tests an imbalance of under 0.2 electron followed the gradient poorly.", "We haven't compared a gradient at Tl1, Tl2, Tl3 and At with measurement, so the known error doesn't cover it.", "Where the asymmetry is near 1, Vzz's sign and axis say little."]}, "run_times": {"this_property": ["r²SCAN+rVV10 single point with electric field gradients (10 atoms, 120 k-points): 15 s on 16 vCPUs (Intel Xeon).", "r²SCAN+rVV10 single point (10 atoms, 120 k-points): 7 s on 16 vCPUs (AMD EPYC).", "Together these used 5.9 vCPU-minutes."]}}